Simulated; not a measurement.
{"formula": "Rb2Pt(CN)4", "space_group": "Imma", "property": "orbital make-up of the electronic states", "method": {"name": "r²SCAN, with Löwdin's projections of the states", "program": "our DFT code", "known_error": "In our tests on 61 crystals, our DFT code and VASP agreed within 0.05 eV on a centre and 1 point on a share nine times in ten, but another choice of orbitals often changes a share by 10 to 60% of itself, and typically moves a centre by 0.1 eV, or by 0.3 for an early metal's d and 0.7 for a metal's p."}, "notes": ["Our DFT code projects the states on free atoms' orbitals, made orthogonal by Löwdin's method, and our own script averages over energy, so counts and shares are approximate.", "A shell's centre is the mean energy of the middle 80% of its filled states, over all its element's atoms, and its marks are the means around their 10% and 90% points. Its count includes its share of the bonds, so a formally empty shell has one too.", "What a shell has below the lowest energy that is counted, as in the 2s bands of N, O and F, is left out, so its count can be short.", "Energies are from the valence-band top, and states are counted down to −12 eV, or −17 for Rb 4p. A shell may have gaps between its marks, so its centre is a mean and needn't be a level. Weight in a distant band can pull a mark far out, and the centre too.", "The shares of the highest filled and the lowest empty state are means over any states that are degenerate with them. Those within 0.3 eV can differ, since a flatter band nearby can outweigh that state.", "The rest of the states lies in shells that aren't named, such as most elements' outer s, or in no orbital, as between the atoms. Most metals' empty p shells aren't projected on, so their neighbours' counts and shares take in part of that weight.", "These states are calculated without spin–orbit coupling, which would split Pt 5d and Rb 4p.", "The remaining notes are on the crystal's structure and ground state.", "The gap in r²SCAN is typically 20 to 30% too narrow, by our tests.", "With spin–orbit coupling a gap in r²SCAN is usually too narrow, so it needn't be nearer the real one than the gap without."], "structure": {"cell": {"a": 7.435, "b": 11.167, "c": 11.184}, "sites": [["Rb", "4a", 0, 0, 0], ["Rb", "4e", 0, 0.25, 0.7221], ["Pt", "4c", 0.25, 0.25, 0.25], ["C", "8g", 0.25, 0.0727, 0.25], ["C", "8i", 0.2373, 0.25, 0.0733], ["N", "8g", 0.25, 0.5315, 0.25], ["N", "8i", 0.2206, 0.25, 0.9699]], "relaxed_in": "r²SCAN", "starting_structure": "a measured one from the Crystallography Open Database"}, "values": {"filled_shells": {"Rb 4p": {"electrons_per_atom": 6.0, "centre_eV": -9.36, "lower_mark_eV": -9.7, "upper_mark_eV": -8.8}, "Pt 5d": {"electrons_per_atom": 8.6, "centre_eV": -2.64, "lower_mark_eV": -7.3, "upper_mark_eV": -0.8}, "C 2p": {"electrons_per_atom": 2.6, "centre_eV": -3.65, "lower_mark_eV": -7.3, "upper_mark_eV": -2.1}, "N 2p": {"electrons_per_atom": 3.6, "centre_eV": -2.85, "lower_mark_eV": -4.5, "upper_mark_eV": -1.3}}, "shares_within_0.3_eV_of_the_valence_band_top_percent": {"Pt 5d": 77, "C 2p": 4, "N 2p": 2, "the rest": 18}, "shares_within_0.3_eV_of_the_conduction_band_bottom_percent": {"N 2p": 38, "C 2p": 35, "the rest": 27}, "shares_of_the_highest_filled_state_percent": {"Pt 5d": 77, "C 2p": 4, "N 2p": 1, "the rest": 18}, "shares_of_the_lowest_empty_state_percent": {"N 2p": 38, "C 2p": 35, "the rest": 26}}, "ground_state": {"method": "r²SCAN", "program": "our DFT code", "energy_above_hull_meV_per_atom": 0, "magnetic_order": "none"}, "notes_on_the_results": {"notes": ["The highest energy at which Rb 4p holds most of the states is −8.66 eV, with no empty range between that and the next filled states."]}, "run_times": {"this_property": ["Our DFT code, r²SCAN single point with density of states (22 atoms, 4×4×4 k-mesh, 9×9×9 k-mesh for the density of states): 44 s on 16 vCPUs (AMD EPYC)."]}}